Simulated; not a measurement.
{"formula": "C10H11NO4", "space_group": "P-1", "property": "electric field gradients and quadrupole couplings", "method": {"name": "r²SCAN+rVV10", "program": "dft", "known_error": "In our tests on 74 crystals, 83 quadrupole couplings of various elements lay typically 10% from the measured ones, and within 25% four times in five, though small ones can be far off."}, "notes": ["The gradients are for atoms at rest. Vzz is the tensor's principal value of largest size. A coupling is the size of eQVzz/h, for the isotope's tabulated quadrupole moment Q (Stone, IAEA, INDC(NDS)-0833, 2021). A site's number counts its element's sites in the structure's order.", "Our tests had no ²H, and no ¹⁴N in a molecule. Where water or a CH₃, NH₃ or NH₄ group turns, a measured coupling is an average, and can be far smaller.", "The remaining notes are on the crystal's structure and ground state.", "In a crystal of molecules, the gap in r²SCAN+rVV10 was typically 35 to 45% narrower than by G₀W₀ in our tests."], "caution": "Some of these results are doubtful; see the notes after them.", "values": {"sites": {"C1": {"Vzz_1e21_V_per_m2": 0.8, "asymmetry": 0.16}, "C2": {"Vzz_1e21_V_per_m2": 3.28, "asymmetry": 0.93}, "C3": {"Vzz_1e21_V_per_m2": 3.38, "asymmetry": 0.15}, "C4": {"Vzz_1e21_V_per_m2": 2.72, "asymmetry": 0.52}, "C5": {"Vzz_1e21_V_per_m2": 3.46, "asymmetry": 0.3}, "C6": {"Vzz_1e21_V_per_m2": 3.34, "asymmetry": 0.15}, "C7": {"Vzz_1e21_V_per_m2": -3.21, "asymmetry": 0.56}, "C8": {"Vzz_1e21_V_per_m2": 3.19, "asymmetry": 0.25}, "C9": {"Vzz_1e21_V_per_m2": 5.29, "asymmetry": 0.15}, "C10": {"Vzz_1e21_V_per_m2": 0.71, "asymmetry": 0.5}, "H1": {"Vzz_1e21_V_per_m2": 2.78, "asymmetry": 0.03, "isotope": "2H", "quadrupole_coupling_size_MHz": 0.192, "highest_NQR_line_MHz": 0.146}, "H2": {"Vzz_1e21_V_per_m2": 2.77, "asymmetry": 0.03, "isotope": "2H", "quadrupole_coupling_size_MHz": 0.191, "highest_NQR_line_MHz": 0.145}, "H3": {"Vzz_1e21_V_per_m2": 2.77, "asymmetry": 0.03, "isotope": "2H", "quadrupole_coupling_size_MHz": 0.192, "highest_NQR_line_MHz": 0.145}, "H4": {"Vzz_1e21_V_per_m2": 2.88, "asymmetry": 0.04, "isotope": "2H", "quadrupole_coupling_size_MHz": 0.199, "highest_NQR_line_MHz": 0.152}, "H5": {"Vzz_1e21_V_per_m2": 2.82, "asymmetry": 0.03, "isotope": "2H", "quadrupole_coupling_size_MHz": 0.195, "highest_NQR_line_MHz": 0.148}, "H6": {"Vzz_1e21_V_per_m2": 2.84, "asymmetry": 0.04, "isotope": "2H", "quadrupole_coupling_size_MHz": 0.196, "highest_NQR_line_MHz": 0.149}, "H7": {"Vzz_1e21_V_per_m2": 2.87, "asymmetry": 0.04, "isotope": "2H", "quadrupole_coupling_size_MHz": 0.199, "highest_NQR_line_MHz": 0.151}, "H8": {"Vzz_1e21_V_per_m2": 2.66, "asymmetry": 0.06, "isotope": "2H", "quadrupole_coupling_size_MHz": 0.184, "highest_NQR_line_MHz": 0.141}, "H9": {"Vzz_1e21_V_per_m2": 2.77, "asymmetry": 0.03, "isotope": "2H", "quadrupole_coupling_size_MHz": 0.192, "highest_NQR_line_MHz": 0.145}, "H10": {"Vzz_1e21_V_per_m2": 2.77, "asymmetry": 0.03, "isotope": "2H", "quadrupole_coupling_size_MHz": 0.191, "highest_NQR_line_MHz": 0.145}, "H11": {"Vzz_1e21_V_per_m2": 2.81, "asymmetry": 0.03, "isotope": "2H", "quadrupole_coupling_size_MHz": 0.194, "highest_NQR_line_MHz": 0.147}, "O1": {"Vzz_1e21_V_per_m2": -14.8, "asymmetry": 0.05, "isotope": "17O", "quadrupole_coupling_size_MHz": 9.14, "highest_NQR_line_MHz": 2.74}, "O2": {"Vzz_1e21_V_per_m2": 14.7, "asymmetry": 0.29, "isotope": "17O", "quadrupole_coupling_size_MHz": 9.11, "highest_NQR_line_MHz": 2.69}, "O3": {"Vzz_1e21_V_per_m2": -22.3, "asymmetry": 0.65, "isotope": "17O", "quadrupole_coupling_size_MHz": 13.8, "highest_NQR_line_MHz": 3.87}, "O4": {"Vzz_1e21_V_per_m2": -22.2, "asymmetry": 0.65, "isotope": "17O", "quadrupole_coupling_size_MHz": 13.8, "highest_NQR_line_MHz": 3.86}, "N": {"Vzz_1e21_V_per_m2": -2.51, "asymmetry": 0.03, "Vzz_axis": "at 62° to its shortest bond (to O)", "isotope": "14N", "quadrupole_coupling_size_MHz": 1.24, "highest_NQR_line_MHz": 0.941}}}, "structure": {"cell": {"a": 6.472, "b": 7.012, "c": 10.397, "alpha": 95.39, "beta": 92.74, "gamma": 97.31}, "sites": [["C", "2i", 0.0515, 0.2744, 0.0367], ["C", "2i", 0.228, 0.2088, 0.7571], ["C", "2i", 0.2254, 0.861, 0.667], ["C", "2i", 0.2357, 0.0564, 0.6479], ["C", "2i", 0.23, 0.7241, 0.5625], ["C", "2i", 0.2504, 0.1146, 0.5235], ["C", "2i", 0.2487, 0.7865, 0.4403], ["C", "2i", 0.2586, 0.98, 0.4185], ["C", "2i", 0.268, 0.2836, 0.9872], ["C", "2i", 0.4277, 0.2256, 0.0814], ["H", "2i", 0.0034, 0.1325, 0.0688], ["H", "2i", 0.0613, 0.6986, 0.0386], ["H", "2i", 0.0514, 0.3835, 0.1187], ["H", "2i", 0.2127, 0.8152, 0.763], ["H", "2i", 0.2208, 0.5727, 0.577], ["H", "2i", 0.2558, 0.266, 0.5094], ["H", "2i", 0.2735, 0.0231, 0.3219], ["H", "2i", 0.318, 0.4261, 0.9568], ["H", "2i", 0.3804, 0.0792, 0.1067], ["H", "2i", 0.4423, 0.3256, 0.1693], ["H", "2i", 0.4204, 0.771, 0.9601], ["O", "2i", 0.1955, 0.3723, 0.7409], ["O", "2i", 0.2612, 0.1446, 0.8714], ["O", "2i", 0.2451, 0.4725, 0.3493], ["O", "2i", 0.3032, 0.7028, 0.2256], ["N", "2i", 0.2657, 0.6438, 0.3306]], "relaxed_in": "r²SCAN+rVV10", "starting_structure": "a measured one from the Crystallography Open Database"}, "ground_state": {"method": "r²SCAN+rVV10", "program": "dft", "energy_above_hull_meV_per_atom": 304, "magnetic_order": "none"}, "notes_on_the_results": {"notes": ["By Löwdin's projections, N's p orbital along the axis of Vzz holds 1.13 electrons, and the two across it 1.05 each on average. These counts move charge from anions to cations, so they compare only between sites with like neighbours, and to about 0.03 electron. In our tests an imbalance of under 0.2 electron followed the gradient poorly.", "Where the asymmetry is near 1, Vzz's sign and axis say little.", "The remaining notes are on the crystal's structure and ground state.", "Its volume ends 7% smaller than in the measured structure from which it began. The calculation leaves out thermal and zero-point expansion."]}, "run_times": {"this_property": ["r²SCAN+rVV10 single point with electric field gradients (52 atoms, 90 k-points): 25 s on 16 vCPUs (Intel Xeon).", "r²SCAN+rVV10 single point (52 atoms, 90 k-points): 44 s on 16 vCPUs (Intel Xeon).", "Together these used 18 vCPU-minutes."]}}